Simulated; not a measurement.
{"title": "Selective deposition: H₂ [hydrogen] on what CoCp₂ [bis(cyclopentadienyl)cobalt] leaves on methylated amorphous SiO₂ (a model of SiOCH), with 2.8 Si–CH₃ and 1.4 OH per nm²", "notation": "A star marks what is bound to the surface. Cp is cyclopentadienyl. Where an atom is called the face's, it may be the fragment's.", "series": [{"series": "Selective deposition: H₂ [hydrogen] on what CoCp₂ [bis(cyclopentadienyl)cobalt] leaves on each surface", "what_changes": "the surface"}, {"series": "Selective deposition: H₂ [hydrogen] on what each precursor leaves on methylated amorphous SiO₂ (a model of SiOCH), with 2.8 Si–CH₃ and 1.4 OH per nm²", "what_changes": "the precursor"}, {"series": "Selective deposition: each co-reactant on what CoCp₂ [bis(cyclopentadienyl)cobalt] leaves on methylated amorphous SiO₂ (a model of SiOCH), with 2.8 Si–CH₃ and 1.4 OH per nm²", "what_changes": "the co-reactant"}], "method": {"slab": "The slab was cut from a glass that the learned potential PET-MAD-S 1.6 quenched from the melt, and that r²SCAN+rVV10 relaxed to zero stress. Its lower part is held, and the cut bonds there are capped with H or OH. That potential chose which silanols to condense, and CH₃ then took the place of four of the six OH that were left. One OH lies in the open, and the other is sheltered, on a Si that also bears a CH₃. r²SCAN+rVV10 relaxed that, and found none of a learned potential's annealed forms lower. It carries the product of the fastest first reaction that was found, O–H* + CoCp₂ → O–Co(C₅H₅)* + CpH. For this record DFT relaxed all but the 34 held atoms of the slab's 119 (CoSi₂₉C₉H₂₄O₅₆), in a periodic cell of 12.05 by 12.04 Å at 91° (1.45 nm²) that is 27.5 Å high.", "dft": "Plane-wave PAW DFT in our DFT code, with a cutoff of 540 eV (around which the plane waves fade out), the Γ point alone, Gaussian smearing of 0.01 eV and a dipole correction. Each gas is one molecule in a box, at the same cutoff. Structures were converged on r²SCAN+rVV10's own forces, to 0.03 eV/Å unless a doubt says otherwise, by our optimiser, in which a learned potential only chooses the next point. Each energy is then a single point with a search for lower electronic states, magnetic ones included. The values in HSE06-D3(BJ), optB88-vdW, rev-vdW-DF2 and ωB97M-V are such single points on r²SCAN+rVV10's structures, and not those methods' own minima or saddles.", "search_for_poses": "The bound state is the lowest unreacted one that the searches for reactions met, so only places near the reacting sites were tried.", "search_for_reactions": "The sorts of reaction were chosen by rule, from the molecule's groups and the face's sites. Each was searched with the potential PET-MAD (PET-MAD-S 1.6, learned from r²SCAN without spin), with D3(BJ) added, from many docked starts at a few sites of each kind, by climbing from half-made bonds and by driving them. A second search with a learned potential proposed further paths. DFT followed the likeliest paths of the likeliest sorts, going by their tops and by how firmly their products are held. A product is its own path's, and a lower one may lie at another site. A saddle has a negative curvature in DFT, and was followed down on both sides. No barrier was searched for between the gas, the bound state and a path's own start. A lower path, or another reaction altogether, may exist.", "warnings": "The optimiser's points go through the program's interface for dynamics, which can warn of a trajectory's energy whenever the search jumps to an unrelated structure. A real change of electronic state at a given structure shows against its single point, and is then listed as a doubt.", "states": "All of these are r²SCAN+rVV10's, unless a key names another method. An atom's number is its place in the cell, and a bonded neighbour is any atom within about 1.3 times the sum of the covalent radii, which at a saddle can be a mere contact. Energies count from the surface before the step, with any arriving gas far away. An imaginary wavenumber is from DFT's curvature along a direction that the optimiser's model gave, so its size is a lower limit. Atoms' moments are Hirshfeld's. A slab's gap and edges are those of the whole thin slab at its k-points, surface states and underside included, so they aren't the material's own. Where a molecule has no bound empty level, its LUMO is a state of its box. The dipole is the whole cell's, and is positive where its positive end is on top. Lists of vibrations hold the other atoms still, and so can give a smaller imaginary one. Positions are those of the molecule and the atoms that hold it, with the vacuum along +z."}, "known_errors": ["This method's transition states missed our check against measurements: r²SCAN+rVV10 put 18 of 19, mostly of small molecules on silicon and metals, lower against the gas than experiments do, and was off by 0.38 eV on average (76% of their mean size, or 3.7 decades in a rate at 250 °C), and rev-vdW-DF2 by 0.30 eV (59%). A second check judged r²SCAN+rVV10's mean errors by pass marks that we fixed beforehand. Its measurements are mostly of small molecules, and its desorptions mostly of weakly bound ones, near 200 K. The 55 free-energy barriers to desorption from metals were 22% off, mostly too high, which passes, but is no better than guessing one value for all (rev-vdW-DF2 was 30% off, mostly too low, and misses). Without Au and Ag r²SCAN+rVV10's error is 32%, which would miss. The 31 on bare oxides and graphite were 18% off, which passes (rev-vdW-DF2 was 29% off, and misses). The 20 prefactors of desorption were 1.5 decades off, mostly too high, which only just passes, but is no better than guessing one value for all. The 16 free-energy barriers to a first reaction on metals were 26% off, mostly too low, which misses (rev-vdW-DF2 was 26% off, mostly too low, and misses). The 14 free-energy barriers to a layer's decomposition on metals were 51% off, mostly too high, which misses, and is no better than guessing one value for all (rev-vdW-DF2 was 50% off, and misses). The worst was four times too high, in a perfect layer that left its fragments no free site, and 3 more layers gave no value. The 10 chances that a precursor reacts at a collision were 4.2 decades off, too high in 8, which misses, and is no better than guessing one value for all (rev-vdW-DF2 was 4.0 decades off, too high in 8, and misses). About half of those references are our estimates from the dose that saturates a face, whereas the calculation is for its best site. The 12 chances that H₂ or CH₄ reacts at a collision with a metal were 1.6 decades off, too high in 12, which passes (rev-vdW-DF2 was 1.0 decades off, too high in 10, and passes). The 43 full layers' densities were 27% off, which misses. On metals the outcome was right for 42 of 43 molecules that react on heating, and 18 of 27 that leave whole, which misses. Another 5 of its slowest cases hadn't ended. No rate was checked for a precursor of Mo, Ru or Hf, on a native oxide, or for any precursor on a layer.", "In r²SCAN+rVV10, 39 bound states moved by 0.02 eV on average (1% of the binding), and by 0.2 eV at most. The tops of 34 fastest reactions moved by 0.11 eV (11% of the barrier): four were lower by 0.1 to 0.5 eV, and three were higher, the worst by 0.8 and 1.2 eV. Once a slower reaction's top fell by 0.5 eV, which made it the fastest. Both searches share their potentials and their rules for sites, so they can miss the same path.", "Four cases with cobalt's spin, three of them on its oxide, were repeated in VASP as r²SCAN+rVV10 single points. Of their 14 energies, 12 agree within 0.03 eV (by 1% of their mean size, on average). The other two are 0.4 and 1.1 eV higher in VASP (32% and 24%), which kept another spin in the first, and probably another electronic state in the second. Two repeats on the metal didn't finish.", "Outside the rates, energies are electronic ones, extrapolated to no smearing, with no zero-point, thermal or entropy terms and no spin–orbit coupling. They hold for this slab and coverage, and the slab's size wasn't varied for this case.", "The face is one ideal slab, without steps, defects or impurities other than any that its description names, and it carries one such molecule in each cell.", "These are calculated steps on ideal slabs, and no forecast of whether or where a film grows, even where the methods agree. A rule that we built on such steps called 22 of 50 published cases of selective deposition rightly (44%), where always saying “no selectivity” gets 25.", "The SiOCH slab may not be in its lowest form. "], "doubts": ["This is one patch of 1.5 nm² of one glass, whose sites differ from each other and from other patches'. It has strained small rings, and hollows about 5 Å deep. Its methyls are all on top, where a real low-k film also has them inside, and often pores.", "The fragment is taken as given. By r²SCAN+rVV10 at 250 °C and 10 Pa it forms at 10^-5.5 s⁻¹ for each site. That first reaction has doubts of its own."], "binding": {"value": {"quantity": "adsorption energy, which is negative where it binds. With its sign turned it's the barrier to desorption, if none lies in the way of adsorption", "eV": {"r²SCAN+rVV10": -0.33, "HSE06-D3(BJ)": 0.18, "optB88-vdW": -0.64, "rev-vdW-DF2": -0.73, "ωB97M-V": 0.21}, "agreement": "The slab's 5 methods with dispersion disagree on the sign, and span 0.94 eV, or 285% of r²SCAN+rVV10's value."}, "held_by": "2 bonds between its H and the face's Co", "shortest_distances_Å": {"its H to the face's Co": 1.57}, "its_most_stretched_bond": "H–H, by 17%", "states": {"the surface alone": {"bonded_neighbours_Å": {"Co109": "O106 1.79, C111 2.13, C112 2.14, C110 2.20, C113 2.22, C114 2.26"}, "bader_charges_e": {"Co109": 1.08}, "moments_muB": {"cell": 3.0, "Co109": 2.5, "O106": 0.13}, "gap_eV": {"r²SCAN+rVV10": 1.58, "HSE06-D3(BJ)": 3.51}, "band_edges_from_the_vacuum_eV": {"r²SCAN+rVV10": {"highest_filled": -5.41, "lowest_empty": -3.83}, "HSE06-D3(BJ)": {"highest_filled": -6.08, "lowest_empty": -2.57}}, "dipole_e_Å": 0.09}, "the free molecule": {"bonded_neighbours_Å": {"H120": "H121 0.74", "H121": "H120 0.74"}, "bader_charges_e": {"H120": 0.0, "H121": 0.0}, "homo_lumo_gap_eV": {"r²SCAN+rVV10": 10.91, "HSE06-D3(BJ)": 11.49}}, "the bound molecule": {"bonded_neighbours_Å": {"Co109": "H121 1.57, H120 1.57, O106 1.83, C112 2.04, C114 2.08, C113 2.09, C111 2.10, C110 2.10", "H120": "H121 0.87, Co109 1.57", "H121": "H120 0.87, Co109 1.57"}, "bader_charges_e": {"Co109": 0.91, "H120": -0.01, "H121": -0.01, "sum over the atoms from the gas": -0.03}, "moments_muB": {"cell": 1.0, "Co109": 0.88}, "gap_eV": {"r²SCAN+rVV10": 2.19, "HSE06-D3(BJ)": 3.75}, "dipole_e_Å": 0.08}}, "vibrations": {"method": "r²SCAN+rVV10, harmonic, with imaginary wavenumbers written as negative", "moving_atoms": "H2", "zero_point_energy_less_the_reactants_eV": 0.17, "wavenumbers_per_cm": [2799, 1827, 1103, 601, 509, 346]}, "positions_Å": "Co109 12.95 1.42 16.15; H120 13.29 1.79 14.66; H121 12.98 2.52 15.03"}, "reactions": [{"sort": "transfer of its hydrogen to the fragment's C₅H₅", "equation": "Co(C₅H₅)* + H₂ → CoH* + CpH", "reacting_bonds": {"where_the_path's_search_began": "at the grafted Co, with the molecule's hydrogen going straight to the C₅H₅", "bonds_to_form": ["H121–C110", "Co109–H120"], "bonds_to_break": ["H120–H121"], "bonds_free_to_break_or_stay": ["Co109–C110", "Co109–C111", "Co109–C112", "Co109–C113", "Co109–C114"]}, "outcome": "One saddle was found on the path.", "doubts": ["Some of these results are doubtful; see the notes after them."], "values": [{"quantity": "barrier, from the bound molecule to the highest saddle", "eV": {"r²SCAN+rVV10": 0.72, "HSE06-D3(BJ)": 0.91, "optB88-vdW": 0.7, "rev-vdW-DF2": 0.67, "ωB97M-V": 0.99}, "agreement": "The slab's 5 methods with dispersion span 0.32 eV, or 44% of r²SCAN+rVV10's value."}, {"quantity": "energy of the highest saddle, from the reactants apart", "eV": {"r²SCAN+rVV10": 0.39, "HSE06-D3(BJ)": 1.09, "optB88-vdW": 0.06, "rev-vdW-DF2": -0.06, "ωB97M-V": 1.2}, "agreement": "The slab's 5 methods with dispersion disagree on the sign, and span 1.26 eV, or 323% of r²SCAN+rVV10's value."}, {"quantity": "reaction energy with all the products on the surface, from the reactants apart", "eV": {"r²SCAN+rVV10": 0.25, "HSE06-D3(BJ)": 0.82, "optB88-vdW": -0.06, "rev-vdW-DF2": -0.12, "ωB97M-V": 0.9}, "agreement": "The slab's 5 methods with dispersion disagree on the sign, and span 1.02 eV, or 408% of r²SCAN+rVV10's value."}, {"quantity": "reaction energy with the by-product in the gas, from the reactants apart", "eV": {"r²SCAN+rVV10": 2.1, "HSE06-D3(BJ)": 1.88, "optB88-vdW": 2.08, "rev-vdW-DF2": 2.04, "ωB97M-V": 1.95}, "agreement": "The slab's 5 methods with dispersion agree on the sign, and span 0.22 eV, or 10% of r²SCAN+rVV10's value."}, {"quantity": "desorption energy of the by-product, which includes the surface's relaxation afterwards, with no barrier searched for", "eV": {"r²SCAN+rVV10": 1.85, "HSE06-D3(BJ)": 1.06, "optB88-vdW": 2.14, "rev-vdW-DF2": 2.16, "ωB97M-V": 1.05}, "agreement": "The slab's 5 methods with dispersion agree on the sign, and span 1.11 eV, or 60% of r²SCAN+rVV10's value."}], "states": [{"state": "the path's start", "is": "a minimum", "energy_eV": -0.29, "lengths_Å": {"H121–C110": 2.64, "Co109–H120": 1.56, "H120–H121": 0.87, "Co109–C110": 2.07, "Co109–C111": 2.09, "Co109–C112": 2.05, "Co109–C113": 2.1, "Co109–C114": 2.12}, "other_bonds_since_the_reactants": "Co109–H121 formed"}, {"state": "the saddle", "is": "a saddle", "energy_eV": 0.39, "lengths_Å": {"H121–C110": 1.46, "Co109–H120": 1.45, "H120–H121": 2.02, "Co109–C110": 2.04, "Co109–C111": 2.13, "Co109–C112": 2.14, "Co109–C113": 2.09, "Co109–C114": 2.05}, "angles_deg": {"H120–H121–C110": 113, "Co109–C110–H121": 49, "H121–H120–Co109": 49, "C110–Co109–H120": 113, "C111–Co109–H120": 154, "C112–Co109–H120": 148, "C113–Co109–H120": 109, "C114–Co109–H120": 92}, "imaginary_wavenumber_per_cm": 613, "bonded_neighbours_Å": {"Co109": "H120 1.45, H121 1.54, O106 1.81, C110 2.04, C114 2.05, C113 2.09, C111 2.13, C112 2.14", "C110": "H115 1.08, C111 1.46, C114 1.46, Co109 2.04", "C111": "H116 1.08, C112 1.40, C110 1.46, Co109 2.13", "C112": "H117 1.08, C111 1.40, C113 1.44, Co109 2.14", "C113": "H118 1.08, C114 1.40, C112 1.44, Co109 2.09", "C114": "H119 1.08, C113 1.40, C110 1.46, Co109 2.05", "H120": "Co109 1.45", "H121": "Co109 1.54"}, "bader_charges_e": {"Co109": 0.89, "C110": -0.1, "C111": -0.09, "C112": -0.08, "C113": -0.1, "C114": -0.1, "H120": -0.18, "H121": 0.0}, "moments_muB": {"cell": 1.0, "Co109": 0.91}, "gap_eV": {"r²SCAN+rVV10": 2.24, "HSE06-D3(BJ)": 4.66}, "dipole_e_Å": 0.32}, {"state": "the path's end", "is": "a minimum", "energy_eV": 0.25, "lengths_Å": {"H121–C110": 1.1, "Co109–H120": 1.47, "H120–H121": 3.12, "Co109–C110": 2.33, "Co109–C111": 2.2, "Co109–C112": 2.13, "Co109–C113": 2.01, "Co109–C114": 2.0}, "bonded_neighbours_Å": {"Co109": "H120 1.47, O106 1.82, C114 2.00, C113 2.01, C112 2.13, C111 2.20, C110 2.33", "C110": "H115 1.10, H121 1.10, C111 1.51, C114 1.51, Co109 2.33", "C111": "H116 1.08, C112 1.38, C110 1.51, Co109 2.20", "C112": "H117 1.08, C111 1.38, C113 1.45, Co109 2.13", "C113": "H118 1.08, C114 1.40, C112 1.45, Co109 2.01", "C114": "H119 1.08, C113 1.40, C110 1.51, Co109 2.00", "H120": "Co109 1.47", "H121": "C110 1.10"}, "bader_charges_e": {"Co109": 0.92, "C110": -0.01, "C111": -0.1, "C112": -0.08, "C113": -0.11, "C114": -0.12, "H120": -0.21, "H121": 0.06}, "moments_muB": {"cell": 1.0, "Co109": 1.12}, "gap_eV": {"r²SCAN+rVV10": 1.83, "HSE06-D3(BJ)": 3.69}, "dipole_e_Å": 0.4}, {"state": "the surface after the step", "is": "a minimum", "lengths_Å": {"Co109–H120": 1.54}, "bonded_neighbours_Å": {"Co109": "H120 1.54, O106 1.78", "H120": "Co109 1.54"}, "bader_charges_e": {"Co109": 0.99, "H120": -0.34}, "moments_muB": {"cell": 3.0, "Co109": 2.77, "O106": 0.16}, "gap_eV": {"r²SCAN+rVV10": 1.92, "HSE06-D3(BJ)": 4.35}, "band_edges_from_the_vacuum_eV": {"r²SCAN+rVV10": {"highest_filled": -6.39, "lowest_empty": -4.47}, "HSE06-D3(BJ)": {"highest_filled": -7.65, "lowest_empty": -3.3}}, "dipole_e_Å": -0.1}, {"state": "the leaving gas", "is": "a molecule of C₅H₆", "lengths_Å": {"H121–C110": 1.1}, "bonded_neighbours_Å": {"C110": "H115 1.10, H121 1.10, C111 1.50, C114 1.50", "C111": "H116 1.08, C112 1.35, C110 1.50", "C112": "H117 1.08, C111 1.35, C113 1.46", "C113": "H118 1.08, C114 1.35, C112 1.46", "C114": "H119 1.08, C113 1.35, C110 1.50", "H121": "C110 1.10"}, "bader_charges_e": {"C110": 0.02, "C111": -0.05, "C112": -0.04, "C113": -0.04, "C114": -0.05, "H121": 0.03}, "homo_lumo_gap_eV": {"r²SCAN+rVV10": 4.15, "HSE06-D3(BJ)": 5.0}}], "vibrations_at_its_top": {"method": "r²SCAN+rVV10, harmonic, with imaginary wavenumbers written as negative", "moving_atoms": "C5H7Co", "zero_point_energy_less_the_reactants_eV": 0.15, "wavenumbers_per_cm": [3247, 3239, 3233, 3222, 3180, 2158, 1883, 1474, 1434, 1395, 1325, 1269, 1147, 1103, 1084, 1066, 998, 997, 924, 913, 890, 856, 833, 830, 819, 774, 628, 581, 532, 454, 348, 323, 221, 123, 89, 59, 41, 20, -619]}, "positions_Å": {"the saddle": "Co109 12.92 0.94 16.06; C110 14.47 0.19 17.15; C111 13.55 0.84 18.09; C112 13.42 2.18 17.72; C113 14.27 2.44 16.60; C114 14.94 1.26 16.27; H115 15.00 -0.73 17.32; H116 13.00 0.33 18.86; H117 12.74 2.89 18.18; H118 14.37 3.38 16.08; H119 15.64 1.11 15.46; H120 13.06 0.68 14.64; H121 13.53 -0.46 16.24", "the surface after the step": "O106 11.34 0.82 15.76; Co109 13.09 1.05 15.98; H120 14.30 2.00 16.09"}, "notes_on_the_results": {"doubts": ["The total spin changes between the reactants apart and the path's start. The crossing between the spin states wasn't calculated, and may lie higher or slow the step.", "The total spin changes between the path's end and the products apart. The crossing between the spin states wasn't calculated, and may lie higher or slow the step."]}}, {"sort": "scission of its H–H bond across the fragment's bond to the face", "equation": "Co(C₅H₅)* + H₂ → CoH(C₅H₅)* + H*, with that H on an atom that held the fragment", "reacting_bonds": {"where_the_path's_search_began": "with its hydrogen going to an O atom bonded to one Co and one Si", "bonds_to_form": ["H121–O106", "Co109–H120"], "bonds_to_break": ["H120–H121"], "bonds_free_to_break_or_stay": ["Co109–O106"]}, "outcome": "One saddle was found on the path. The product has a lower form, which a learned potential found and DFT relaxed, and the way to it wasn't calculated. The reaction energy is that form's.", "doubts": ["Some of these results are doubtful; see the notes after them."], "values": [{"quantity": "barrier, from the bound molecule to the highest saddle", "eV": {"r²SCAN+rVV10": 0.86, "HSE06-D3(BJ)": 0.73, "optB88-vdW": 0.85, "rev-vdW-DF2": 0.82, "ωB97M-V": 0.8}, "agreement": "The slab's 5 methods with dispersion span 0.13 eV, or 15% of r²SCAN+rVV10's value."}, {"quantity": "energy of the highest saddle, from the reactants apart", "eV": {"r²SCAN+rVV10": 0.53, "HSE06-D3(BJ)": 0.91, "optB88-vdW": 0.21, "rev-vdW-DF2": 0.09, "ωB97M-V": 1.01}, "agreement": "The slab's 5 methods with dispersion agree on the sign, and span 0.92 eV, or 174% of r²SCAN+rVV10's value."}, {"quantity": "reaction energy with all the products on the surface, from the reactants apart", "eV": {"r²SCAN+rVV10": 0.25, "HSE06-D3(BJ)": 0.63, "optB88-vdW": -0.03, "rev-vdW-DF2": -0.13, "ωB97M-V": 0.57}, "agreement": "The slab's 5 methods with dispersion disagree on the sign, and span 0.76 eV, or 304% of r²SCAN+rVV10's value."}], "states": [{"state": "the saddle", "is": "a saddle", "energy_eV": 0.53, "lengths_Å": {"H121–O106": 1.19, "Co109–H120": 1.57, "H120–H121": 1.12, "Co109–O106": 1.97}, "angles_deg": {"H120–H121–O106": 150, "Co109–O106–H121": 58, "H121–H120–Co109": 75, "O106–Co109–H120": 78}, "imaginary_wavenumber_per_cm": 962, "bonded_neighbours_Å": {"O106": "H121 1.19, Si71 1.61, Co109 1.97", "Co109": "H120 1.57, H121 1.67, O106 1.97, C110 2.02, C111 2.07, C113 2.08, C112 2.09, C114 2.09", "H120": "Co109 1.57", "H121": "O106 1.19, Co109 1.67"}, "bader_charges_e": {"O106": -1.44, "Co109": 0.81, "H120": -0.31, "H121": 0.44, "sum over the atoms from the gas": 0.13}, "moments_muB": {"cell": 1.0, "Co109": 0.91}, "gap_eV": {"r²SCAN+rVV10": 2.06, "HSE06-D3(BJ)": 3.66}, "dipole_e_Å": -0.09}, {"state": "the settled product", "bonded_neighbours_Å": {"O106": "H121 0.96, Si71 1.66, Co109 1.95", "Co109": "H120 1.49, O106 1.95, C114 2.01, C110 2.05, C113 2.09, C111 2.10, C112 2.10", "H120": "Co109 1.49", "H121": "O106 0.96"}, "bader_charges_e": {"O106": -1.41, "Co109": 0.74, "H120": -0.33, "H121": 0.62}, "moments_muB": {"cell": 1.0, "Co109": 0.94}, "gap_eV": {"r²SCAN+rVV10": 2.14, "HSE06-D3(BJ)": 3.67}, "dipole_e_Å": -0.02}], "notes_on_the_results": {"doubts": ["The total spin changes between the reactants apart and the path's start. The crossing between the spin states wasn't calculated, and may lie higher or slow the step."]}}], "rates": {"about": "Rates are by transition-state theory, from each named method's energies on r²SCAN+rVV10's structures, with a value for each temperature. The spread is the range of the methods' logarithms. rev-vdW-DF2 and optB88-vdW are close kin, so their agreement shows little. Gases are ideal, with their translation, rigid rotation, symmetry number and spin. Calculated vibrations are r²SCAN+rVV10's harmonic ones, of the whole molecule and of the surface's light atoms that it engages. A small imaginary one counts as real, and any under 50 cm⁻¹ is raised to that. Estimated vibrations come from a rule of ours, which turns a gas's rigid motions into soft vibrations and is fitted to calculated ones, so their prefactors are only typical ones. On 919 calculated states, most of them outside that fit, it misses the free energy's thermal part by 12% on average (about 13-fold in a rate at 280 °C), and by far more with bulky ligands, so it's shifted to match a like calculated state where there is one. Where H₂ meets a precursor's fragment, the estimate for a top or an added product is instead the median of the like calculated ones, which misses those by 7% on average. Every site is taken to cover 0.2 nm², to match the calculated one, to ignore its neighbours and to trap each molecule that strikes it while it's empty. Desorption follows from that by detailed balance. “At once” marks a constant over kT/h, about 10¹³ s⁻¹, where this theory fails and no spread is given. A reaction's rate is how fast an unreacted site is converted for good, if that were its only reaction. A product can fall back until its by-product leaves, or until a further step uses it up, which is assumed to take a second. Only the time that a site spends unreacted is counted, so a rate can exceed that step's. The rate includes the wait for a molecule, so it can't exceed the collisions, and methods that all reach that limit may still differ on the barrier. Tunnelling, other conformers and a weakly bound molecule's free gliding are left out, so the spread isn't the whole error. These are single steps on an ideal face, and not rates of growth.", "celsius": [150, 250, 350, 450], "gas_pressure_Pa": 10, "log10_collisions_with_a_site_per_second": [5.3, 5.2, 5.2, 5.1], "the_whole_molecule": {"vibrations": "calculated", "entropy_of_adsorption_J_per_mol_K_at_250_C_and_1_bar": -130, "desorption": {"log10_rate_constant_per_second": {"r²SCAN+rVV10": ["at once", "at once", "at once", "at once"], "rev-vdW-DF2": [8.4, 9.8, 10.8, 11.5], "optB88-vdW": [9.5, 10.7, 11.5, 12.1], "HSE06-D3(BJ)": ["at once", "at once", "at once", "at once"], "ωB97M-V": ["at once", "at once", "at once", "at once"]}}, "log10_share_of_sites_taken_if_it_did_not_react": {"r²SCAN+rVV10": [-7.9, -8.4, -8.8, -9.1], "rev-vdW-DF2": [-3.1, -4.6, -5.6, -6.3], "optB88-vdW": [-4.3, -5.5, -6.4, -7.0], "HSE06-D3(BJ)": [-14.0, -13.4, -13.0, -12.7], "ωB97M-V": [-14.4, -13.7, -13.2, -12.9], "spread": [11.3, 9.1, 7.6, 6.6]}}, "reactions": [{"equation": "Co(C₅H₅)* + H₂ → CoH* + CpH", "note": "By r²SCAN+rVV10 at 150 °C its product mostly falls back, so its rate rests on the assumed further step, and would be higher if that is quicker.", "vibrations": "calculated", "over_its_transition_state_from_the_bound_molecule": {"log10_prefactor_per_second_at_250_C": 12.1, "arrhenius_activation_energy_eV_at_250_C": {"r²SCAN+rVV10": 0.69, "rev-vdW-DF2": 0.64, "optB88-vdW": 0.67, "HSE06-D3(BJ)": 0.89, "ωB97M-V": 0.96}, "log10_rate_constant_per_second": {"r²SCAN+rVV10": [3.8, 5.4, 6.4, 7.2], "rev-vdW-DF2": [4.4, 5.9, 6.9, 7.6], "optB88-vdW": [4.0, 5.6, 6.6, 7.4], "HSE06-D3(BJ)": [1.5, 3.5, 4.9, 5.9], "ωB97M-V": [0.6, 2.8, 4.3, 5.4], "spread": [3.8, 3.1, 2.6, 2.2]}}, "log10_reverse_rate_constant_per_second": {"r²SCAN+rVV10": [11.5, 11.7, 11.8, 11.9], "rev-vdW-DF2": [12.4, 12.4, 12.4, 12.4], "optB88-vdW": [11.6, 11.8, 11.9, 11.9], "HSE06-D3(BJ)": [9.8, 10.3, 10.6, 10.9], "ωB97M-V": [9.6, 10.1, 10.5, 10.7], "spread": [2.8, 2.3, 1.9, 1.7]}, "desorption_of_its_by_product": {"log10_prefactor_per_second_at_250_C": 18.2, "arrhenius_activation_energy_eV_at_250_C": {"r²SCAN+rVV10": 1.72, "rev-vdW-DF2": 2.02, "optB88-vdW": 2.01, "HSE06-D3(BJ)": 0.93, "ωB97M-V": 0.91}, "log10_rate_constant_per_second": {"r²SCAN+rVV10": [-2.2, 1.7, 4.3, 6.2], "rev-vdW-DF2": [-5.9, -1.2, 1.9, 4.1], "optB88-vdW": [-5.7, -1.1, 2.0, 4.2], "HSE06-D3(BJ)": [7.2, 9.3, 10.7, 11.7], "ωB97M-V": [7.3, 9.4, 10.8, 11.8], "spread": [13.2, 10.6, 8.9, 7.7]}}, "log10_rate_of_first_reaching_its_product_per_site_per_second": {"r²SCAN+rVV10": [-4.1, -3.1, -2.4, -1.9], "rev-vdW-DF2": [1.2, 1.2, 1.2, 1.2], "optB88-vdW": [-0.2, 0.1, 0.3, 0.4], "HSE06-D3(BJ)": [-12.5, -9.9, -8.1, -6.8], "ωB97M-V": [-13.8, -10.9, -8.9, -7.5], "spread": [15.0, 12.1, 10.1, 8.7]}, "log10_rate_per_site_per_second_if_it_were_the_only_reaction": {"r²SCAN+rVV10": [-15.6, -13.0, -9.8, -7.5], "rev-vdW-DF2": [-11.2, -11.1, -9.3, -7.0], "optB88-vdW": [-11.9, -11.7, -9.6, -7.4], "HSE06-D3(BJ)": [-15.2, -10.9, -8.4, -6.9], "ωB97M-V": [-16.0, -11.6, -9.1, -7.6], "spread": [4.8, 2.1, 1.4, 0.7]}}, {"equation": "Co(C₅H₅)* + H₂ → CoH(C₅H₅)* + H*, with that H on an atom that held the fragment", "note": "By r²SCAN+rVV10 at 150 °C its product mostly falls back, so its rate rests on the assumed further step, and would be higher if that is quicker.", "vibrations": "calculated and estimated", "over_its_transition_state_from_the_bound_molecule": {"log10_prefactor_per_second_at_250_C": 13.1, "arrhenius_activation_energy_eV_at_250_C": {"r²SCAN+rVV10": 0.8, "rev-vdW-DF2": 0.76, "optB88-vdW": 0.79, "HSE06-D3(BJ)": 0.67, "ωB97M-V": 0.74}, "log10_rate_constant_per_second": {"r²SCAN+rVV10": [3.6, 5.4, 6.6, 7.5], "rev-vdW-DF2": [4.0, 5.8, 7.0, 7.8], "optB88-vdW": [3.8, 5.6, 6.8, 7.7], "HSE06-D3(BJ)": [5.1, 6.7, 7.7, 8.5], "ωB97M-V": [4.4, 6.0, 7.2, 8.0], "spread": [1.5, 1.3, 1.1, 1.0]}}, "log10_reverse_rate_constant_per_second": {"r²SCAN+rVV10": [11.0, 11.3, 11.6, 11.8], "rev-vdW-DF2": [11.7, 11.9, 12.1, 12.2], "optB88-vdW": [11.5, 11.8, 11.9, 12.1], "HSE06-D3(BJ)": [10.9, 11.3, 11.6, 11.8], "ωB97M-V": [9.1, 9.8, 10.3, 10.7], "spread": [2.6, 2.1, 1.8, 1.5]}, "log10_rate_of_first_reaching_its_product_per_site_per_second": {"r²SCAN+rVV10": [-4.3, -3.0, -2.2, -1.6], "rev-vdW-DF2": [0.9, 1.2, 1.4, 1.5], "optB88-vdW": [-0.5, 0.1, 0.4, 0.7], "HSE06-D3(BJ)": [-8.9, -6.7, -5.3, -4.2], "ωB97M-V": [-10.0, -7.6, -6.0, -4.9], "spread": [10.9, 8.8, 7.4, 6.4]}, "log10_rate_per_site_per_second_if_it_were_the_only_reaction": {"r²SCAN+rVV10": [-15.3, -14.4, -13.8, -13.3], "rev-vdW-DF2": [-10.8, -10.8, -10.7, -10.7], "optB88-vdW": [-12.0, -11.7, -11.5, -11.4], "HSE06-D3(BJ)": [-19.8, -18.0, -16.8, -16.0], "ωB97M-V": [-19.1, -17.5, -16.4, -15.6], "spread": [9.0, 7.2, 6.1, 5.3]}}]}, "run_times": ["r²SCAN+rVV10 relaxation in our DFT code, with the learned potential PET-MAD choosing the steps, 12 runs (110 to 121 atoms): 178 to 2,937 s each on 16 vCPUs (AMD EPYC, Intel Xeon).", "r²SCAN+rVV10 single point in our DFT code, with a search for lower electronic states, 21 runs (110 to 121 atoms): 98 to 898 s each on 16 vCPUs (AMD EPYC, Intel Xeon).", "r²SCAN+rVV10 relaxation of a molecule in our DFT code, with the learned potential PET-MAD choosing the steps, 2 runs (2 to 11 atoms): 13 to 32 s each on 8 vCPUs (AMD EPYC).", "r²SCAN+rVV10 single point of a molecule in our DFT code, with a search for lower electronic states, 2 runs (2 to 11 atoms): 18 to 35 s each on 8 vCPUs (AMD EPYC).", "search for the step's paths with the learned potential PET-MAD and D3(BJ), 2 runs (121 atoms): 1,766 to 4,306 s each on 16 vCPUs (Intel Xeon).", "first guesses at the step's saddles with the learned potential PET-MAD and D3(BJ), 2 runs (121 atoms): 351 to 457 s each on 16 vCPUs (AMD EPYC, Intel Xeon).", "searches for saddles and their ends with a learned potential, and not DFT, 6 runs (121 atoms): 14 to 316 s each on one shared H100.", "turning groups about their bonds, with no energies, 2 runs: 3 s each on 4 vCPUs (AMD EPYC).", "checks of the proposed structures with the learned potential PET-MAD and D3(BJ), 2 runs (121 atoms): 379 to 505 s each on 8 vCPUs (Intel Xeon).", "r²SCAN+rVV10 search for saddles and their ends in our DFT code, with the learned potential PET-MAD choosing the steps, 3 runs (121 atoms): 878 to 2,657 s each on 32 vCPUs (AMD EPYC).", "anneals by molecular dynamics, and relaxations with a learned potential, and not DFT, 3 runs (110 to 121 atoms): 45 to 64 s each on one shared H100.", "rev-vdW-DF2 single point in our DFT code, with a search for lower electronic states, 2 runs (119 to 121 atoms): 183 to 511 s each on 16 vCPUs (Intel Xeon).", "optB88-vdW single point in our DFT code, with a search for lower electronic states, 2 runs (119 to 121 atoms): 54 to 298 s each on 16 vCPUs (AMD EPYC, Intel Xeon).", "HSE06-D3(BJ) single point in our DFT code, with a search for lower electronic states, 2 runs (119 to 121 atoms): 787 to 2,663 s each on 16 vCPUs (Intel Xeon).", "ωB97M-V single point in our DFT code, with a search for lower electronic states, 2 runs (119 to 121 atoms): 1,430 to 8,541 s each on 16 vCPUs (AMD EPYC, Intel Xeon).", "rev-vdW-DF2 single point of a molecule in our DFT code, with a search for lower electronic states, 2 runs (2 to 11 atoms): 10 to 21 s each on 8 vCPUs (AMD EPYC).", "optB88-vdW single point of a molecule in our DFT code, with a search for lower electronic states, 2 runs (2 to 11 atoms): 10 to 22 s each on 8 vCPUs (AMD EPYC).", "HSE06-D3(BJ) single point of a molecule in our DFT code, with a search for lower electronic states, 2 runs (2 to 11 atoms): 9 to 23 s each on 8 vCPUs (AMD EPYC).", "ωB97M-V single point of a molecule in our DFT code, with a search for lower electronic states, 2 runs (2 to 11 atoms): 25 to 72 s each on 8 vCPUs (AMD EPYC).", "rev-vdW-DF2 single points on 3 structures in our DFT code, with a search for lower electronic states, 2 runs (121 atoms): 358 to 362 s each on 16 vCPUs (Intel Xeon).", "optB88-vdW single points on 3 structures in our DFT code, with a search for lower electronic states, 2 runs (121 atoms): 130 to 289 s each on 16 vCPUs (AMD EPYC, Intel Xeon).", "HSE06-D3(BJ) single points on 3 structures in our DFT code, with a search for lower electronic states, 2 runs (121 atoms): 1,337 to 2,807 s each on 16 vCPUs (AMD EPYC, Intel Xeon).", "ωB97M-V single points on 3 structures in our DFT code, with a search for lower electronic states, 2 runs (121 atoms): 4,953 to 6,976 s each on 16 vCPUs (Intel Xeon).", "rev-vdW-DF2 single points on 4 structures in our DFT code, with a search for lower electronic states (121 atoms): 724 s on 16 vCPUs (Intel Xeon).", "optB88-vdW single points on 4 structures in our DFT code, with a search for lower electronic states (121 atoms): 902 s on 16 vCPUs (Intel Xeon).", "HSE06-D3(BJ) single points on 4 structures in our DFT code, with a search for lower electronic states (121 atoms): 2,640 s on 16 vCPUs (Intel Xeon).", "ωB97M-V single points on 4 structures in our DFT code, with a search for lower electronic states (121 atoms): 16,745 s on 16 vCPUs (Intel Xeon).", "r²SCAN+rVV10 force constants by finite differences in our DFT code, 8 runs (110 to 121 atoms): 358 to 6,206 s each on 16 vCPUs (AMD EPYC, Intel Xeon).", "r²SCAN+rVV10 force constants by finite differences in our DFT code, 2 runs (2 to 11 atoms): 25 to 1,135 s each on 8 vCPUs (AMD EPYC, Intel Xeon)."]}